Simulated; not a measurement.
{"material": "amorphous SiO₂/largely crystalline HfO₂ with an oxide layer of 75% Nd and 25% Sr", "family": "dipole layers between amorphous silica and largely crystalline hafnia", "design": {"dopant": "Nd", "codopant": "Sr", "share": 25}, "added_cations_1e14_per_cm2": {"Nd": 5.44, "Sr": 1.81}, "method": "Learned potentials made this structure. NEP89 quenched the two films, and PET-MAD relaxed them, and then, with every mass set to 25 u, melted the middle of the stack at 5000 K, held it at 3200 K for 4.5 ps, cooled it to 1400 K in 9 ps and then to 100 K, and relaxed it. r²SCAN in our DFT code at 500 eV (PAW, Γ point, dipole correction) then relaxed it for up to 12 steps, towards 0.12 eV/Å. Atoms tagged 0 stayed where the potentials put them, and those tagged 2 moved as one body. The undoped stacks' and crystalline oxides' values were calculated beforehand in our DFT code, with the same PAW files. A threshold shift is the vacuum step of a blank, which is the same stack with a layer of HfO₂, less this stack's. The learned potential is poor for open 4f shells, so it melted La in place of Nd, and only the DFT relaxation tells the two apart. There Nd is trivalent, with its 4f electrons held in the core, so their levels are left out of the gap.", "check_against_measurements": "This method missed its check: for six elements, differences between mean shifts were 0.32 V off, where 0.25 was allowed and predicting no change gives 0.44. That supports a large change's direction, and not its size. The other quantities are unchecked. No measured shift was compared for Nd. Measured with Sr alone, in other stacks: the most negative of five caps of unknown dose (Kirsch et al., Applied Physics Letters, 2008), whose shifts were 0.25 to 0.6 V in size (Sivasubramani et al., VLSI Symposium 2007).", "limits": "There is no silicon channel, gate metal or fixed charge, and the layer was put at the interface by hand. The potentials have no explicit long-range electrostatics. PET-MAD's energies favour large dipoles more than r²SCAN's do, so it probably exaggerates differences between layers. The slab's free faces can set its gap. The melt's height is fixed by an assumed volume for each oxide, which the added thickness mostly repeats.", "note": "This is one small glass. Its step scatters from glass to glass by 0.6 to 1.2 V, depending on the layer, so only the mean of many is a prediction. A state's shares are as our DFT code divides it among the atoms, and another division would give other shares.", "caution": "Some of these results are doubtful; see the notes after them.", "zero_of_the_shifts": "The blank only adds HfO₂ to HfO₂, which should shift nothing, yet its vacuum step lies 0.26 ± 0.05 V from that of the stack with no layer, for an unknown cause. So the zero of these shifts is unsure by about that much, and those from the blank were mostly more negative than the measured ones.", "threshold_shift_of_all_cells_V": {"mean": -0.916, "standard_error": 0.079, "cells": 127, "mean_from_the_stack_with_no_layer": -0.652}, "r2SCAN": {"vacuum_step_hafnia_less_silica_eV": -0.496, "slab_gap_eV": 3.682, "highest_filled_state_shares": {"O": 0.95, "Si": 0.0, "Hf": 0.05, "Nd": 0.0, "Sr": 0.0}, "lowest_empty_state_shares": {"O": 0.47, "Si": 0.01, "Hf": 0.35, "Nd": 0.12, "Sr": 0.05}, "threshold_shift_V": -1.41, "largest_force_left_eV_per_angstrom": 0.108, "dopants": {"Nd": {"effective_coordination_number": 5.61, "oxygen_bond_angstrom": 2.439, "share_of_its_oxygens_on_Si": 0.41, "share_of_its_oxygens_on_Hf": 0.66}, "Sr": {"effective_coordination_number": 5.59, "oxygen_bond_angstrom": 2.561, "share_of_its_oxygens_on_Si": 0.36, "share_of_its_oxygens_on_Hf": 0.64}}, "Si_O_Si_bridges": 43, "oxygens_on_one_Si": 11, "O_O_bonds": 0}, "structure_from_the_learned_potentials": {"cell_angstrom": [10.5, 10.5, 30.0], "elements": "O O O O O Si O Si O O O O Si O Si O Si O Si O O O O Si O Si Si Si O Si O O O Si O Si Si O Si Si O O Si O O Si O Si O O O O O O O Si Si O O O O Si O O O O O O Si O O Si O Hf O O O O Hf Hf O O Hf O O Hf O O Hf O Hf O O O O O Hf O Hf O O O O O O O Hf O O O Hf Hf Hf O O Hf O Hf Hf O O O Hf Hf Hf O O O O O O Hf Hf Hf O O Hf O O O O O O Hf Nd Sr Sr O O Nd Nd Nd O O O O Nd O O O O O Nd", "tags": "0001011101010110011000000001011011100000001011011100110001011111101111011222212112112211212122221211222212212112211212122211112221121112111112121111111111111111111", "positions_angstrom": [[1.98, 3.914, 8.258], [7.871, 2.614, 8.376], [5.545, 5.747, 6.88], [5.173, 8.555, 10.846], [4.013, 0.08, 6.3], [2.062, 2.642, 14.89], [3.365, 3.509, 10.836], [0.914, 5.621, 11.897], [9.98, 6.447, 5.498], [9.979, 9.975, 12.076], [4.756, 4.007, 8.648], [6.735, 1.796, 13.399], [0.583, 4.335, 8.988], [8.558, 2.398, 16.308], [4.236, 9.483, 11.784], [0.914, 9.46, 9.238], [7.845, 2.907, 6.761], [5.902, 0.748, 16.828], [2.002, 0.058, 9.851], [8.814, 4.104, 6.24], [8.344, 1.584, 5.926], [6.611, 7.559, 8.557], [1.002, 4.284, 5.844], [5.262, 9.753, 6.916], [1.362, 9.98, 6.724], [8.335, 0.04, 6.448], [10.143, 5.045, 6.339], [10.135, 0.958, 11.413], [5.351, 8.254, 6.293], [6.544, 5.74, 12.105], [7.47, 9.398, 10.042], [2.798, 0.661, 8.552], [8.902, 3.369, 14.119], [9.537, 2.161, 15.02], [2.846, 3.979, 15.325], [9.176, 7.733, 6.137], [5.084, 4.227, 7.078], [10.095, 8.07, 7.433], [2.203, 3.553, 6.67], [0.196, 9.522, 7.789], [6.27, 3.27, 6.51], [4.989, 9.603, 8.503], [5.531, 1.938, 12.371], [9.394, 0.018, 7.703], [8.977, 1.067, 10.272], [4.89, 3.798, 10.257], [2.123, 1.965, 6.365], [3.054, 3.587, 12.437], [9.909, 2.255, 12.331], [5.55, 5.127, 10.944], [6.756, 10.362, 6.787], [8.835, 9.25, 5.519], [7.509, 6.9, 11.577], [4.881, 0.425, 12.198], [10.26, 2.956, 9.16], [2.582, 0.539, 6.952], [6.294, 7.138, 7.01], [2.879, 9.764, 10.936], [7.734, 7.048, 6.329], [9.343, 8.113, 14.271], [8.407, 3.609, 10.839], [8.978, 3.704, 12.43], [7.467, 4.571, 12.809], [2.318, 5.053, 12.586], [1.122, 1.091, 10.715], [10.331, 5.324, 7.941], [5.732, 2.5, 10.824], [0.88, 5.233, 10.296], [8.789, 2.558, 9.684], [4.538, 3.132, 13.057], [3.7, 4.014, 6.262], [6.084, 8.824, 9.508], [2.755, 6.872, 18.12], [1.803, 7.309, 22.974], [5.3, 0.626, 24.502], [0.052, 0.939, 22.675], [5.3, 3.433, 24.44], [1.928, 4.493, 20.626], [8.804, 2.059, 22.969], [9.378, 7.483, 16.092], [4.793, 5.823, 16.328], [1.8, 0.626, 24.497], [3.526, 3.26, 20.31], [8.15, 5.891, 16.091], [5.304, 8.686, 24.448], [5.304, 7.31, 22.978], [0.53, 2.746, 15.462], [1.409, 9.773, 19.175], [3.554, 9.975, 24.073], [8.157, 9.121, 16.755], [0.054, 9.977, 24.071], [6.924, 4.143, 18.03], [3.552, 0.94, 22.682], [8.803, 5.874, 24.499], [5.298, 5.872, 24.501], [7.057, 8.718, 22.496], [3.976, 0.994, 17.078], [0.052, 6.192, 22.68], [1.86, 8.586, 17.621], [5.28, 7.99, 20.858], [1.801, 5.873, 24.495], [3.552, 6.193, 22.679], [1.799, 3.433, 24.434], [7.052, 6.194, 22.686], [3.704, 2.069, 18.619], [3.546, 3.463, 22.484], [0.05, 4.722, 24.064], [6.147, 10.108, 19.322], [0.052, 8.713, 22.493], [0.14, 7.578, 18.538], [1.362, 5.948, 19.464], [3.549, 4.723, 24.066], [5.301, 2.059, 22.972], [8.853, 2.272, 20.87], [6.537, 7.513, 18.512], [7.054, 9.976, 24.078], [10.086, 4.947, 19.592], [1.801, 2.058, 22.966], [7.142, 8.542, 20.323], [1.806, 8.684, 24.443], [8.801, 3.435, 24.438], [0.048, 3.464, 22.481], [2.424, 5.627, 16.402], [4.581, 7.413, 14.609], [10.404, 8.7, 20.294], [8.825, 9.832, 19.736], [7.051, 3.467, 22.486], [7.053, 0.944, 22.688], [8.804, 8.685, 24.451], [2.756, 1.318, 15.532], [3.871, 8.662, 13.138], [7.051, 4.724, 24.07], [5.691, 5.646, 18.152], [0.157, 3.134, 20.36], [2.766, 7.498, 15.42], [8.807, 0.627, 24.499], [6.299, 9.285, 17.334], [1.867, 1.999, 20.829], [5.143, 2.035, 20.852], [8.805, 7.484, 20.842], [10.212, 2.408, 18.587], [3.561, 8.717, 22.492], [1.626, 7.489, 20.813], [8.804, 7.312, 22.979], [6.835, 4.1, 15.064], [7.65, 10.034, 14.039], [9.814, 0.341, 17.543], [9.673, 0.612, 14.705], [0.745, 7.216, 12.083], [0.921, 8.931, 13.816], [7.043, 2.09, 19.603], [3.834, 9.801, 20.417], [2.086, 2.545, 13.25], [1.613, 4.599, 17.866], [4.542, 4.801, 19.468], [5.644, 6.156, 13.438], [9.161, 8.079, 10.718], [0.56, 9.068, 16.227], [10.104, 4.894, 12.484], [0.489, 6.196, 16.054], [5.739, 8.688, 15.477], [3.74, 9.62, 17.69], [9.72, 4.309, 17.355]]}, "structure_after_r2SCAN": {"cell_angstrom": [10.5, 10.5, 30.0], "elements": "O O O O O Si O Si O O O O Si O Si O Si O Si O O O O Si O Si Si Si O Si O O O Si O Si Si O Si Si O O Si O O Si O Si O O O O O O O Si Si O O O O Si O O O O O O Si O O Si O Hf O O O O Hf Hf O O Hf O O Hf O O Hf O Hf O O O O O Hf O Hf O O O O O O O Hf O O O Hf Hf Hf O O Hf O Hf Hf O O O Hf Hf Hf O O O O O O Hf Hf Hf O O Hf O O O O O O Hf Nd Sr Sr O O Nd Nd Nd O O O O Nd O O O O O Nd", "tags": "0001011101010110011000000001011011100000001011011100110001011111101111011222212112112211212122221211222212212112211212122211112221121112111112121111111111111111111", "positions_angstrom": [[1.98, 3.914, 8.258], [7.871, 2.614, 8.376], [5.545, 5.747, 6.88], [4.991, 8.466, 10.766], [4.013, 0.08, 6.3], [1.778, 2.238, 14.648], [3.244, 3.44, 10.788], [0.865, 5.558, 11.904], [9.98, 6.447, 5.498], [10.091, 9.963, 11.951], [4.756, 4.007, 8.648], [6.62, 1.773, 13.353], [0.583, 4.335, 8.988], [8.188, 2.117, 15.952], [4.102, 9.386, 11.737], [0.914, 9.46, 9.238], [7.845, 2.907, 6.761], [5.6, 0.508, 16.612], [1.934, 0.11, 9.823], [8.814, 4.104, 6.24], [8.344, 1.584, 5.926], [6.611, 7.559, 8.557], [1.002, 4.284, 5.844], [5.262, 9.753, 6.916], [1.362, 9.98, 6.724], [8.335, 0.04, 6.448], [10.143, 5.045, 6.339], [10.095, 0.964, 11.35], [5.351, 8.254, 6.293], [6.305, 5.651, 12.108], [7.388, 9.311, 10.24], [2.798, 0.661, 8.552], [8.742, 3.377, 14.037], [9.228, 1.936, 14.681], [2.657, 3.446, 15.242], [9.176, 7.733, 6.137], [5.084, 4.227, 7.078], [10.095, 8.07, 7.433], [2.203, 3.553, 6.67], [0.196, 9.522, 7.789], [6.27, 3.27, 6.51], [4.989, 9.603, 8.503], [5.41, 1.812, 12.318], [9.394, 0.018, 7.703], [8.904, 1.074, 10.253], [4.774, 3.715, 10.23], [2.123, 1.965, 6.365], [2.911, 3.428, 12.379], [9.775, 2.224, 12.331], [5.394, 5.042, 10.908], [6.756, 10.362, 6.787], [8.835, 9.25, 5.519], [7.142, 6.926, 11.707], [4.905, 0.23, 12.26], [10.26, 2.956, 9.16], [2.582, 0.539, 6.952], [6.294, 7.138, 7.01], [2.786, 9.896, 10.972], [7.734, 7.048, 6.329], [9.131, 7.948, 13.696], [8.356, 3.633, 10.778], [8.84, 3.732, 12.378], [7.301, 4.511, 12.714], [2.195, 4.894, 12.67], [1.043, 1.193, 10.606], [10.331, 5.324, 7.941], [5.578, 2.379, 10.783], [0.902, 5.173, 10.318], [8.784, 2.563, 9.663], [4.373, 2.942, 13.024], [3.7, 4.014, 6.262], [6.052, 8.782, 9.541], [2.35, 6.459, 17.762], [1.248, 6.919, 22.491], [4.746, 0.236, 24.019], [-0.502, 0.55, 22.193], [4.744, 3.043, 23.957], [1.402, 4.103, 20.163], [8.249, 1.669, 22.486], [9.109, 7.203, 15.527], [4.345, 5.584, 16.004], [1.246, 0.237, 24.014], [2.964, 2.85, 19.843], [7.862, 5.67, 15.697], [4.749, 8.296, 23.965], [4.749, 6.92, 22.496], [0.251, 2.408, 15.194], [1.034, 9.354, 18.846], [2.999, 9.585, 23.591], [7.862, 8.828, 16.188], [-0.501, 9.587, 23.589], [6.386, 3.847, 17.441], [2.997, 0.551, 22.199], [8.248, 5.484, 24.016], [4.743, 5.483, 24.019], [6.502, 8.328, 22.014], [3.625, 0.603, 16.656], [-0.503, 5.803, 22.197], [1.507, 8.197, 17.248], [4.743, 7.566, 20.352], [1.246, 5.483, 24.012], [2.997, 5.804, 22.196], [1.244, 3.044, 23.952], [6.497, 5.804, 22.204], [3.178, 1.687, 18.127], [2.991, 3.073, 22.002], [-0.505, 4.332, 23.581], [5.674, 9.811, 19.016], [-0.503, 8.324, 22.011], [-0.284, 7.216, 18.04], [0.855, 5.578, 19.037], [2.994, 4.333, 23.583], [4.746, 1.669, 22.49], [8.276, 1.89, 20.327], [6.132, 7.216, 18.064], [6.499, 9.586, 23.595], [9.561, 4.602, 19.098], [1.246, 1.668, 22.483], [6.608, 8.185, 19.92], [1.251, 8.294, 23.96], [8.246, 3.045, 23.955], [-0.507, 3.074, 21.998], [2.052, 5.262, 16.017], [4.224, 7.184, 14.456], [9.887, 8.309, 19.805], [8.323, 9.378, 19.086], [6.496, 3.078, 22.004], [6.498, 0.554, 22.205], [8.249, 8.296, 23.968], [2.335, 0.759, 15.084], [3.591, 8.53, 13.017], [6.496, 4.334, 23.588], [5.205, 5.352, 17.809], [-0.406, 2.771, 19.875], [2.384, 7.301, 15.196], [8.252, 0.237, 24.016], [6.107, 9.019, 17.026], [1.321, 1.611, 20.354], [4.552, 1.582, 20.375], [8.282, 7.121, 20.377], [9.883, 2.108, 18.084], [3.006, 8.327, 22.009], [1.05, 7.072, 20.373], [8.249, 6.923, 22.496], [6.537, 3.821, 14.874], [7.253, 9.87, 13.828], [9.474, 0.059, 17.106], [9.337, 0.377, 14.4], [0.802, 7.153, 12.073], [0.896, 8.916, 13.655], [6.414, 1.778, 19.093], [3.356, 9.538, 19.981], [1.897, 2.323, 13.012], [1.156, 4.268, 17.418], [4.115, 4.338, 19.052], [5.314, 5.877, 13.397], [9.005, 7.955, 11.198], [0.223, 8.774, 15.85], [9.956, 4.947, 12.419], [0.167, 5.848, 15.547], [5.333, 8.527, 15.258], [3.319, 9.306, 17.378], [9.377, 4.033, 16.866]]}, "notes_on_the_results": {"known_limit": "Where our DFT code holds a lanthanide's 4f shell in the core, it uses pslibrary's PAW files with an added f projector. That projector was set by agreement with VASP, so a repeat in VASP isn't wholly independent. "}, "run_times": ["melt and quench of 2 cells with the learned potential PET-MAD, 64 runs (163 atoms): 2,033 to 6,012 s each on 4 vCPUs (AMD EPYC, Intel Xeon).", "r²SCAN relaxation in our DFT code, 127 runs (163 atoms): 137 to 803 s each on 16 vCPUs (AMD EPYC, Intel Xeon).", "HSE06 single point in our DFT code, 4 runs (163 atoms): 498 to 912 s each on 16 vCPUs (AMD EPYC, Intel Xeon)."]}